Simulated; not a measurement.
{"formula": "LaAg3Au", "space_group": "P2_1/m", "property": "Bader charges", "method": {"name": "r²SCAN, with Bader's analysis of the density", "program": "our DFT code", "known_error": "In our tests on over 100 crystals, our DFT code's and VASP's mean charges of an element differed by 0.01 e in the median, and by about 0.3 e at most, in perchlorates, where our DFT code's match a calculation with all the electrons."}, "notes": ["Sites are numbered by element in the order of the structure's list, and are given only where an element's atoms differ by 0.05 e or more.", "A Bader charge is not an oxidation state: in a salt it's usually smaller, and in an alloy it also counts how the atoms share the space.", "Our own script averages the atoms' charges, and gives any maximum of the density on a bond between two like atoms of a non-metal or metalloid to those atoms.", "Electrons between the atoms, as in an electride, count as an atom's unless the density has a maximum there.", "The values leave out spin–orbit coupling."], "values": {"mean_charges_e": {"La": 1.6, "Ag": -0.23, "Au": -0.9}, "charges_of_unlike_sites_e": {"Ag1": -0.33, "Ag2": -0.18}, "mean_basin_volumes_Å3": {"La": 22.2, "Ag": 20.3, "Au": 24.5}}, "structure": {"cell": {"a": 5.74, "b": 5.743, "c": 6.535, "beta": 91.69}, "sites": [["La", "2e", 0.1638, 0.25, 0.1676], ["Ag", "2e", 0.9225, 0.25, 0.6094], ["Ag", "4f", 0.348, 0.0083, 0.6701], ["Au", "2e", 0.6583, 0.25, 0.9575]], "relaxed_in": "r²SCAN", "starting_structure": "a calculated one from the Alexandria database"}, "ground_state": {"method": "r²SCAN", "program": "our DFT code", "energy_above_hull_meV_per_atom": 16, "magnetic_order": "none"}, "run_times": {"this_property": ["Our DFT code, r²SCAN single point with Bader charges (10 atoms, 420 k-points): 17 s on 16 vCPUs (AMD EPYC)."]}}